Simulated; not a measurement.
{"formula": "Ca2AuZn4Si3", "space_group": "P-4m2", "property": "Mössbauer parameters", "of": {"nucleus": "197Au"}, "method": {"name": "r²SCAN", "program": "dft", "known_error": "Those of linear gold(I) were 11 to 38% too small, and those of square-planar gold(III) up to 1.9 mm/s off, most of all where the measured one is near zero."}, "notes": ["Spin–orbit coupling is left out, which can move the gradients at and beside Au. In our tests it moved some heavy elements' by next to nothing, and Bi's in Bi₂Se₃ by over half.", "The line was fitted to shifts from −1.47 to +2.45 mm/s, so one outside that range may be further off."], "values": {"sites": {"Au": {"isomer_shift_mm_per_s": null, "quadrupole_splitting_mm_per_s": -1.54, "Vzz_1e21_V_per_m2": -14.5, "asymmetry": 0, "Vzz_axis": "along c"}}}, "structure": {"cell": {"a": 4.103, "c": 10.743}, "sites": [["Ca", "2g", 0, 0.5, 0.2522], ["Au", "1a", 0, 0, 0], ["Zn", "1c", 0.5, 0.5, 0.5], ["Zn", "1d", 0, 0, 0.5], ["Zn", "2g", 0, 0.5, 0.857], ["Si", "1b", 0.5, 0.5, 0], ["Si", "2g", 0, 0.5, 0.6351]], "relaxed_in": "r²SCAN", "starting_structure": "a calculated one from the Alexandria database"}, "ground_state": {"method": "r²SCAN", "program": "dft", "energy_above_hull_meV_per_atom": 66, "magnetic_order": "none"}, "notes_on_the_results": {"notes": ["The parameters are for atoms at rest. Velocities are for the γ ray of 77.3 keV. The splitting has the sign of eQVzz, for the ground level's tabulated quadrupole moment Q of +547 mb (Stone, IAEA, INDC(NDS)-0833, 2021).", "At Au the isomer shift comes out as +3.04 mm/s.", "By Löwdin's projections in the DFT code, Au's d orbitals hold 9.67 electrons, and dxy + dx²−y² − (dxz + dyz)/2 − dz² is −0.01, with z along the axis of Vzz. These counts move charge from anions to cations, so they compare only between sites with like neighbours, and to about 0.03 electron. A positive imbalance makes Vzz more positive, but uneven p orbitals, which aren't counted, often outweigh it.", "The isomer shift is against a source in Pt, from the density at the nucleus by a straight line that is fitted to the measured shifts of 12 sites. It misses those by nearly a fifth of their range, so the shift isn't given as a value."]}, "run_times": {"this_property": ["r²SCAN single point with electric field gradients (10 atoms, 2,250 k-points): 80 s on 4 vCPUs (Intel Xeon).", "r²SCAN single point with electric field gradients on a coarser k-mesh as a check (10 atoms, 968 k-points): 71 s on 4 vCPUs (Intel Xeon).", "r²SCAN single point (10 atoms, 486 k-points): 35 s on 4 vCPUs (AMD EPYC).", "Together these used 12 vCPU-minutes."]}}